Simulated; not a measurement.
{"material": "amorphous Al₁O₀.₃₃N₀.₇₈ on monolayer WS₂", "family": "amorphous insulators on monolayer channels", "design": {"channel": "WS2", "host": "Al", "guest": null, "share": 0.4, "nitrogen": 0.7}, "what": "one periodic stack of amorphous Al₁O₀.₃₃N₀.₇₈ and monolayer WS₂, with two interfaces", "formula": "Al72W12H8N58O25S24", "method": "A stack is periodic, with one perfect trigonal prismatic sheet of 12 formula units between the two faces of a film of the insulator. The film was melted and quenched alone by the learned potential PET-MAD, with every mass set to 25 u, and four hydrogens on each face, which extra anions balance (two H₂O in an oxide). Restraints kept it within 21 Å, the anions apart, and each hydrogen on an anion near its face. That potential, with D3's dispersion, laid the sheet on the film and set the stack's height. Then r²SCAN+rVV10 relaxed its atoms for up to about eight steps at Γ, and r²SCAN at one other k-point lined up the sheet and the film's middle by the potentials at their atoms. The insulator's edges are medians over 6 cells of the glass alone, which PET-MAD quenched and r²SCAN relaxed. They are from PBE0 with 1/ε∞ of exact exchange, in one snapshot of PET-MAD's zero-point and 300 K vibrations. The sheet is cut from the 2H crystal, as r²SCAN+rVV10 relaxes that. Its edges are the free sheet's in HSE06, each moved as spin–orbit coupling moves r²SCAN's. The code is our DFT code, but for the crystal, the spin–orbit shifts and the glass's ε∞, which are VASP's.", "check_against_measurements": {"summary": "This method failed its check, against 20 barriers for holes by photoemission on MoS₂ and WS₂ of one or more layers. A change of insulator was 1.31 eV off (root mean square), where 0.5 was allowed and predicting no change gives 1.28. The values were 1.0 eV off, and the worst, one each of TiO₂ and ZnO, 2.5 eV. Three changes of channel on silica were 0.95 eV off, against 0.57. Six conduction edges by internal photoemission were from 0.4 eV too low to 1.4 eV too high. These figures are from before hydrogen was tethered to the anions in the melt. The channel's gap, which the barrier for electrons subtracts, is unchecked, as are the density, the permittivity and the bonds.", "properties": {}}, "caveats": ["The barriers rest on the dipoles of the film's faces, which the potential and the assumed amount of hydrogen set, and the standard errors leave that out. The potential feels no long-range field, and nothing keeps a film unpolarised. So a stack's barriers are for the film's middle, between faces whose own can differ by 2 eV. An insulator that is grown on a sheet may meet it quite differently, and its screening of the sheet's gap isn't included.", "A stack has a gap if r²SCAN gives it over 0.3 eV at its one k-point. The others are averaged in, and the mean is unsound if they are the majority.", "By our own rule, a cell is partly crystallised if its cations' strongest Bragg peak is over half a perfect crystal's. Glassy ones have 0.15 to 0.4 of it, and some lie between.", "The hybrid's gaps of these glasses can miss those of real films by about 2 eV either way. Silica's is 9.9 eV against a measured 8.9 (Afanas'ev and Stesmans, 2000).", "The quick quench leaves defects in some films, such as molecules of water, or silicon with under four anions."], "this_stack": {"electron_barrier_ev": 2.245, "hole_barrier_ev": 0.03, "r2scan_gap_at_one_k_point_ev": 0.669}, "mean_of_all_stacks": {"electron_barrier_ev": 1.183, "hole_barrier_ev": 1.091, "percent_with_a_gap": 100.0}, "partly_crystallised": false, "strongest_bragg_peak_of_the_cations": 0.277, "closest_pair_across_without_hydrogen": {"atoms": "S–Al", "angstrom": 2.46}, "hydrogens_on_no_anion": 0, "quench_ps": 13.8, "structure_from_learned_potential": {"lattice_angstrom": [[10.97, 0.0, 0.0], [-5.485, 9.5, 0.0], [0.0, 0.0, 25.176]], "sites_fractional": [["W", 0.1813, 0.7246, 0.0546], ["S", 0.8483, 0.3906, 0.9924], ["S", 0.8471, 0.3912, 0.117], ["W", 0.3484, 0.0581, 0.0535], ["S", 0.0147, 0.7229, 0.9916], ["S", 0.0139, 0.7254, 0.1162], ["W", 0.1813, 0.2241, 0.0539], ["S", 0.8476, 0.8911, 0.9914], ["S", 0.8508, 0.8921, 0.1158], ["W", 0.3459, 0.5568, 0.0554], ["S", 0.0146, 0.2258, 0.9925], ["S", 0.0144, 0.2235, 0.1161], ["W", 0.5133, 0.8917, 0.055], ["S", 0.1811, 0.5576, 0.9927], ["S", 0.1808, 0.5601, 0.1179], ["W", 0.5143, 0.3909, 0.0543], ["S", 0.1824, 0.0582, 0.9911], ["S", 0.1818, 0.0573, 0.1153], ["W", 0.6838, 0.7257, 0.0542], ["S", 0.3482, 0.3924, 0.9925], ["S", 0.3471, 0.3891, 0.1164], ["W", 0.8479, 0.0568, 0.0541], ["S", 0.5135, 0.7238, 0.9933], ["S", 0.5173, 0.726, 0.1155], ["W", 0.6809, 0.2252, 0.0547], ["S", 0.3478, 0.89, 0.992], ["S", 0.3477, 0.8935, 0.1167], ["W", 0.8487, 0.5575, 0.0544], ["S", 0.5152, 0.2253, 0.9918], ["S", 0.5139, 0.2247, 0.1161], ["W", 0.0152, 0.891, 0.0531], ["S", 0.6817, 0.5579, 0.9931], ["S", 0.6818, 0.5586, 0.1161], ["W", 0.0148, 0.392, 0.0552], ["S", 0.6775, 0.0569, 0.994], ["S", 0.6828, 0.0585, 0.1164], ["Al", 0.0068, 0.3523, 0.2775], ["O", 0.186, 0.9123, 0.8379], ["Al", 0.9368, 0.0237, 0.8527], ["Al", 0.8757, 0.0757, 0.6477], ["Al", 0.8052, 0.901, 0.7504], ["O", 0.3143, 0.9553, 0.4725], ["Al", 0.7166, 0.5884, 0.5556], ["N", 0.0732, 0.6754, 0.2588], ["N", 0.8651, 0.0592, 0.7904], ["N", 0.5788, 0.2425, 0.3193], ["Al", 0.7055, 0.7102, 0.8471], ["N", 0.384, 0.4523, 0.8464], ["O", 0.2778, 0.2296, 0.5753], ["N", 0.0964, 0.0581, 0.446], ["N", 0.79, 0.0796, 0.5793], ["O", 0.3761, 0.0819, 0.2287], ["N", 0.6204, 0.0891, 0.2333], ["N", 0.4213, 0.6307, 0.3415], ["N", 0.0442, 0.8193, 0.3578], ["Al", 0.3538, 0.4985, 0.2774], ["Al", 0.9867, 0.8479, 0.6817], ["Al", 0.2296, 0.7677, 0.6818], ["Al", 0.7707, 0.6435, 0.742], ["N", 0.9412, 0.2335, 0.688], ["Al", 0.0247, 0.2218, 0.3808], ["Al", 0.7381, 0.2006, 0.434], ["O", 0.5408, 0.449, 0.581], ["Al", 0.5509, 0.7511, 0.2099], ["Al", 0.9791, 0.4699, 0.3929], ["O", 0.2585, 0.3669, 0.6555], ["Al", 0.8071, 0.5201, 0.6402], ["O", 0.1389, 0.6091, 0.3643], ["N", 0.3216, 0.7114, 0.4476], ["Al", 0.7864, 0.4674, 0.8227], ["N", 0.806, 0.0655, 0.8857], ["O", 0.5719, 0.757, 0.8596], ["Al", 0.5335, 0.8424, 0.6709], ["N", 0.489, 0.6549, 0.6625], ["Al", 0.1594, 0.7063, 0.4801], ["O", 0.7186, 0.8815, 0.2223], ["O", 0.8711, 0.4463, 0.688], ["N", 0.4073, 0.7769, 0.2381], ["Al", 0.1569, 0.7645, 0.3252], ["N", 0.848, 0.1132, 0.4206], ["Al", 0.4522, 0.0837, 0.3573], ["Al", 0.2744, 0.5753, 0.3921], ["N", 0.2148, 0.7328, 0.5549], ["O", 0.0215, 0.7476, 0.4826], ["Al", 0.3165, 0.8536, 0.8099], ["N", 0.3903, 0.3544, 0.2901], ["O", 0.1638, 0.2229, 0.754], ["Al", 0.6194, 0.9379, 0.8608], ["O", 0.5551, 0.065, 0.4155], ["Al", 0.8587, 0.7235, 0.3505], ["O", 0.3769, 0.2704, 0.4795], ["Al", 0.2067, 0.2014, 0.6886], ["N", 0.3252, 0.5361, 0.5559], ["N", 0.8801, 0.5888, 0.5748], ["Al", 0.7297, 0.0247, 0.2556], ["Al", 0.6866, 0.7394, 0.6499], ["N", 0.5273, 0.623, 0.4611], ["Al", 0.6748, 0.2637, 0.2571], ["Al", 0.1908, 0.338, 0.5744], ["Al", 0.5532, 0.6208, 0.386], ["Al", 0.3877, 0.9052, 0.5731], ["N", 0.0663, 0.2357, 0.5129], ["N", 0.1845, 0.4679, 0.2546], ["N", 0.8009, 0.6744, 0.6702], ["N", 0.6689, 0.4582, 0.7629], ["N", 0.5354, 0.4407, 0.3905], ["Al", 0.4779, 0.5701, 0.5952], ["Al", 0.7303, 0.7223, 0.4623], ["N", 0.2994, 0.1231, 0.3556], ["Al", 0.4685, 0.2645, 0.61], ["N", 0.6748, 0.5312, 0.8624], ["Al", 0.9243, 0.262, 0.5442], ["N", 0.7169, 0.5464, 0.4849], ["Al", 0.0088, 0.0722, 0.2737], ["N", 0.6597, 0.7225, 0.5763], ["Al", 0.8778, 0.5453, 0.2596], ["Al", 0.6434, 0.1168, 0.5486], ["N", 0.7744, 0.2672, 0.5068], ["N", 0.3667, 0.9035, 0.322], ["Al", 0.5278, 0.4454, 0.4641], ["Al", 0.6698, 0.4005, 0.3611], ["Al", 0.4436, 0.913, 0.4575], ["O", 0.8666, 0.3791, 0.2621], ["Al", 0.004, 0.4077, 0.6624], ["O", 0.6359, 0.3516, 0.648], ["N", 0.4713, 0.1151, 0.5632], ["N", 0.4983, 0.9767, 0.8321], ["N", 0.3305, 0.1393, 0.663], ["Al", 0.7105, 0.8977, 0.546], ["N", 0.2694, 0.6747, 0.8304], ["N", 0.9829, 0.0556, 0.3439], ["N", 0.0342, 0.0353, 0.6552], ["N", 0.9409, 0.8327, 0.7527], ["Al", 0.2055, 0.2507, 0.4645], ["Al", 0.5588, 0.1541, 0.8077], ["Al", 0.0319, 0.9084, 0.4942], ["Al", 0.0614, 0.7556, 0.5733], ["N", 0.4155, 0.901, 0.6469], ["Al", 0.7943, 0.9599, 0.371], ["N", 0.1447, 0.0612, 0.2437], ["Al", 0.4155, 0.6693, 0.5001], ["N", 0.7275, 0.9106, 0.6832], ["N", 0.7602, 0.5626, 0.3116], ["Al", 0.3149, 0.5288, 0.6922], ["Al", 0.6837, 0.3346, 0.7146], ["N", 0.432, 0.214, 0.8237], ["N", 0.1312, 0.1533, 0.8598], ["N", 0.9228, 0.1649, 0.2506], ["Al", 0.9411, 0.0734, 0.4741], ["Al", 0.3593, 0.3168, 0.3639], ["N", 0.8426, 0.8902, 0.4985], ["Al", 0.0902, 0.5445, 0.8179], ["Al", 0.3991, 0.6224, 0.8221], ["N", 0.043, 0.3528, 0.8104], ["O", 0.9877, 0.3412, 0.3485], ["N", 0.7905, 0.3846, 0.4085], ["Al", 0.9925, 0.2156, 0.7518], ["N", 0.7436, 0.7707, 0.388], ["N", 0.2191, 0.3556, 0.4014], ["Al", 0.8571, 0.2158, 0.8341], ["Al", 0.1144, 0.0031, 0.3771], ["O", 0.6845, 0.4203, 0.2248], ["Al", 0.1796, 0.0616, 0.6094], ["Al", 0.2097, 0.6375, 0.2368], ["Al", 0.5865, 0.4709, 0.2665], ["Al", 0.2583, 0.0948, 0.8419], ["Al", 0.327, 0.0931, 0.515], ["N", 0.7416, 0.284, 0.8259], ["Al", 0.3149, 0.1614, 0.2802], ["Al", 0.4695, 0.8091, 0.3157], ["Al", 0.1931, 0.5754, 0.5898], ["Al", 0.2135, 0.3428, 0.8098], ["N", 0.5151, 0.5764, 0.2298], ["N", 0.5341, 0.9004, 0.5227], ["Al", 0.5202, 0.4036, 0.8181], ["O", 0.8883, 0.8406, 0.8579], ["O", 0.564, 0.1572, 0.7327], ["N", 0.1451, 0.9525, 0.5528], ["Al", 0.439, 0.9647, 0.2472], ["O", 0.3277, 0.5111, 0.7612], ["N", 0.0435, 0.3933, 0.5909], ["N", 0.2884, 0.8799, 0.7402], ["N", 0.9674, 0.6099, 0.8178], ["Al", 0.8366, 0.4646, 0.4839], ["O", 0.0979, 0.797, 0.6475], ["O", 0.0228, 0.5219, 0.4626], ["Al", 0.0093, 0.7944, 0.8149], ["Al", 0.4017, 0.0355, 0.6986], ["O", 0.6617, 0.9366, 0.3223], ["N", 0.1859, 0.5833, 0.6678], ["O", 0.6799, 0.7235, 0.7766], ["H", 0.3045, 0.0603, 0.202], ["H", 0.1227, 0.9605, 0.2373], ["H", 0.9346, 0.1801, 0.2104], ["H", 0.4745, 0.5115, 0.1974], ["H", 0.3878, 0.437, 0.8861], ["H", 0.1506, 0.1887, 0.8982], ["H", 0.6652, 0.5126, 0.9022], ["H", 0.8089, 0.088, 0.9249]]}, "structure_after_r2scan": {"lattice_angstrom": [[10.97, 0.0, 0.0], [-5.485, 9.5, 0.0], [0.0, 0.0, 25.176]], "sites_fractional": [["W", 0.2243, 0.7911, 0.0549], ["S", 0.8902, 0.4577, 0.9931], ["S", 0.8923, 0.4592, 0.1184], ["W", 0.3919, 0.1245, 0.0546], ["S", 0.0581, 0.7904, 0.9922], ["S", 0.0589, 0.7926, 0.1178], ["W", 0.2235, 0.2898, 0.0537], ["S", 0.8922, 0.9574, 0.993], ["S", 0.894, 0.9588, 0.1176], ["W", 0.3888, 0.623, 0.0548], ["S", 0.0557, 0.2907, 0.9919], ["S", 0.0583, 0.2905, 0.1169], ["W", 0.5581, 0.9594, 0.0564], ["S", 0.2232, 0.624, 0.9924], ["S", 0.2227, 0.6242, 0.1179], ["W", 0.5582, 0.4577, 0.055], ["S", 0.2256, 0.1234, 0.9918], ["S", 0.2252, 0.1254, 0.1164], ["W", 0.7269, 0.7915, 0.0555], ["S", 0.3918, 0.4585, 0.9921], ["S", 0.3878, 0.4542, 0.1158], ["W", 0.8907, 0.1242, 0.055], ["S", 0.5587, 0.7928, 0.9938], ["S", 0.5572, 0.7881, 0.1167], ["W", 0.7244, 0.2925, 0.0566], ["S", 0.3925, 0.9574, 0.9926], ["S", 0.3902, 0.9578, 0.1175], ["W", 0.8922, 0.6252, 0.0555], ["S", 0.5594, 0.2917, 0.9927], ["S", 0.5555, 0.2903, 0.1179], ["W", 0.059, 0.9577, 0.0547], ["S", 0.726, 0.6257, 0.9931], ["S", 0.7251, 0.624, 0.1179], ["W", 0.0571, 0.4576, 0.0551], ["S", 0.722, 0.1271, 0.9948], ["S", 0.7261, 0.1256, 0.1185], ["Al", 0.0059, 0.3484, 0.2765], ["O", 0.1707, 0.8887, 0.8374], ["Al", 0.9202, 0.9991, 0.8525], ["Al", 0.8637, 0.058, 0.6476], ["Al", 0.7909, 0.8802, 0.7502], ["O", 0.3122, 0.9555, 0.4736], ["Al", 0.7072, 0.5733, 0.5552], ["N", 0.0715, 0.6711, 0.2571], ["N", 0.8493, 0.0377, 0.7907], ["N", 0.5723, 0.2332, 0.318], ["Al", 0.6888, 0.6862, 0.8469], ["N", 0.3665, 0.4278, 0.8463], ["O", 0.2677, 0.2072, 0.5728], ["N", 0.0898, 0.0468, 0.4455], ["N", 0.78, 0.0642, 0.5789], ["O", 0.3697, 0.073, 0.2274], ["N", 0.6192, 0.0848, 0.232], ["N", 0.4141, 0.623, 0.341], ["N", 0.0379, 0.8133, 0.3544], ["Al", 0.3504, 0.4939, 0.2772], ["Al", 0.9752, 0.8303, 0.6825], ["Al", 0.22, 0.7494, 0.682], ["Al", 0.7579, 0.6231, 0.7421], ["N", 0.9283, 0.2152, 0.6881], ["Al", 0.0175, 0.2117, 0.3801], ["Al", 0.7302, 0.187, 0.4337], ["O", 0.5313, 0.4334, 0.5814], ["Al", 0.5568, 0.7536, 0.2133], ["Al", 0.9704, 0.4575, 0.3923], ["O", 0.2466, 0.3467, 0.6535], ["Al", 0.7968, 0.503, 0.6401], ["O", 0.1294, 0.5995, 0.3639], ["N", 0.3121, 0.7016, 0.4475], ["Al", 0.7703, 0.444, 0.8234], ["N", 0.7864, 0.0373, 0.8858], ["O", 0.5542, 0.7306, 0.8599], ["Al", 0.5211, 0.8242, 0.6707], ["N", 0.4779, 0.6368, 0.6621], ["Al", 0.1453, 0.6851, 0.4802], ["O", 0.7271, 0.8815, 0.2245], ["O", 0.8604, 0.4289, 0.6884], ["N", 0.4083, 0.7752, 0.2379], ["Al", 0.1514, 0.7568, 0.3247], ["N", 0.8425, 0.1026, 0.4201], ["Al", 0.4453, 0.0754, 0.3573], ["Al", 0.2663, 0.5661, 0.3918], ["N", 0.2021, 0.7158, 0.5547], ["O", 0.0156, 0.7352, 0.4752], ["Al", 0.3016, 0.8308, 0.8097], ["N", 0.3847, 0.3477, 0.2885], ["O", 0.148, 0.2, 0.7538], ["Al", 0.6014, 0.911, 0.8604], ["O", 0.5474, 0.0526, 0.4144], ["Al", 0.8527, 0.7146, 0.3506], ["O", 0.37, 0.2635, 0.4787], ["Al", 0.1928, 0.1819, 0.6883], ["N", 0.3165, 0.5221, 0.5548], ["N", 0.8708, 0.5741, 0.5748], ["Al", 0.7303, 0.0238, 0.2568], ["Al", 0.6756, 0.7218, 0.6498], ["N", 0.5206, 0.6144, 0.4603], ["Al", 0.6727, 0.2592, 0.2565], ["Al", 0.1822, 0.3219, 0.5738], ["Al", 0.5462, 0.6123, 0.3855], ["Al", 0.3747, 0.8912, 0.5724], ["N", 0.0584, 0.2231, 0.5124], ["N", 0.1832, 0.4651, 0.252], ["N", 0.7894, 0.6562, 0.6705], ["N", 0.6551, 0.4372, 0.7632], ["N", 0.5289, 0.4325, 0.3892], ["Al", 0.4685, 0.5547, 0.5946], ["Al", 0.7238, 0.7106, 0.4619], ["N", 0.2938, 0.1158, 0.3545], ["Al", 0.4595, 0.2482, 0.6105], ["N", 0.6571, 0.5065, 0.8629], ["Al", 0.9149, 0.2469, 0.5441], ["N", 0.7082, 0.5331, 0.4841], ["Al", 0.0009, 0.0587, 0.2723], ["N", 0.6507, 0.7076, 0.5763], ["Al", 0.8758, 0.5401, 0.2593], ["Al", 0.6331, 0.1009, 0.5486], ["N", 0.764, 0.2516, 0.5064], ["N", 0.3607, 0.8962, 0.3215], ["Al", 0.5195, 0.4365, 0.463], ["Al", 0.6626, 0.39, 0.361], ["Al", 0.4321, 0.9032, 0.4578], ["O", 0.8643, 0.374, 0.2616], ["Al", 0.9932, 0.3901, 0.6625], ["O", 0.6261, 0.3346, 0.6481], ["N", 0.4632, 0.1017, 0.5642], ["N", 0.4825, 0.9543, 0.8332], ["N", 0.3189, 0.1222, 0.6631], ["Al", 0.7023, 0.8829, 0.5456], ["N", 0.2533, 0.6512, 0.8303], ["N", 0.9762, 0.0462, 0.3427], ["N", 0.0226, 0.0167, 0.6554], ["N", 0.9278, 0.8127, 0.7534], ["Al", 0.1976, 0.2401, 0.4637], ["Al", 0.5446, 0.1319, 0.8079], ["Al", 0.0256, 0.8923, 0.4926], ["Al", 0.0511, 0.7392, 0.5763], ["N", 0.4037, 0.8829, 0.6461], ["Al", 0.7889, 0.9507, 0.3708], ["N", 0.1368, 0.0432, 0.2436], ["Al", 0.4091, 0.6612, 0.5001], ["N", 0.7149, 0.8924, 0.6832], ["N", 0.7563, 0.5531, 0.3118], ["Al", 0.3033, 0.5087, 0.6914], ["Al", 0.6731, 0.3157, 0.7144], ["N", 0.4167, 0.1915, 0.8224], ["N", 0.1152, 0.1288, 0.8585], ["N", 0.9246, 0.1619, 0.2495], ["Al", 0.9346, 0.0604, 0.4739], ["Al", 0.3522, 0.3089, 0.3632], ["N", 0.8357, 0.8774, 0.4982], ["Al", 0.0736, 0.521, 0.8172], ["Al", 0.3815, 0.597, 0.8213], ["N", 0.0271, 0.3293, 0.8109], ["O", 0.9824, 0.3319, 0.3473], ["N", 0.7819, 0.3713, 0.408], ["Al", 0.977, 0.1944, 0.7519], ["N", 0.7368, 0.7613, 0.3872], ["N", 0.212, 0.346, 0.4003], ["Al", 0.8403, 0.1912, 0.8341], ["Al", 0.1083, 0.9949, 0.3762], ["O", 0.6823, 0.4166, 0.224], ["Al", 0.1677, 0.0418, 0.6094], ["Al", 0.2104, 0.6362, 0.2361], ["Al", 0.5834, 0.4644, 0.2669], ["Al", 0.2417, 0.071, 0.8378], ["Al", 0.3185, 0.0873, 0.5169], ["N", 0.7262, 0.2613, 0.8279], ["Al", 0.3113, 0.1547, 0.2798], ["Al", 0.4644, 0.8034, 0.3166], ["Al", 0.1834, 0.5588, 0.5896], ["Al", 0.1964, 0.3176, 0.8102], ["N", 0.518, 0.5771, 0.2312], ["N", 0.523, 0.8852, 0.5223], ["Al", 0.5042, 0.3807, 0.8172], ["O", 0.871, 0.8162, 0.8586], ["O", 0.5543, 0.1379, 0.7327], ["N", 0.1306, 0.9311, 0.5532], ["Al", 0.4375, 0.9619, 0.2478], ["O", 0.3144, 0.4872, 0.7604], ["N", 0.034, 0.3768, 0.591], ["N", 0.2797, 0.8616, 0.7401], ["N", 0.9511, 0.5868, 0.8188], ["Al", 0.8247, 0.4479, 0.483], ["O", 0.087, 0.7791, 0.6489], ["O", 0.0127, 0.5023, 0.4625], ["Al", 0.9935, 0.7709, 0.8155], ["Al", 0.391, 0.0178, 0.6983], ["O", 0.6567, 0.931, 0.3222], ["N", 0.1756, 0.5653, 0.6679], ["O", 0.6659, 0.7019, 0.7765], ["H", 0.2792, 0.0387, 0.2092], ["H", 0.1126, 0.9405, 0.2478], ["H", 0.9343, 0.1752, 0.2092], ["H", 0.4759, 0.5124, 0.1989], ["H", 0.3733, 0.4144, 0.886], ["H", 0.139, 0.1626, 0.8969], ["H", 0.6445, 0.4864, 0.9026], ["H", 0.7877, 0.0595, 0.9249]]}, "definitions": "The barrier for holes is the channel's valence edge less the insulator's, and that for electrons is the insulator's conduction edge less the channel's. By our own rule, the glass's valence edge passes over one filled level for every 20 anions, which in oxides usually puts it 0.2 to 0.7 eV under the highest, and with nitrogen can put it further. Its conduction edge passes over up to as many empty levels that are spread over fewer than ten atoms.", "run_times": ["r²SCAN and HSE06 on the channel in our DFT code, 2 runs (3 to 12 atoms): 22 to 28 s each on 16 vCPUs (AMD EPYC, Intel Xeon).", "melt, quench and vibrations of the glass with PET-MAD, 6 runs (135 atoms): 2,981 to 3,969 s each on 4 vCPUs (AMD EPYC).", "r²SCAN relaxation of the glass in our DFT code, 6 runs (135 atoms): 101 to 313 s each on 16 vCPUs (AMD EPYC, Intel Xeon).", "levels of the glass in our DFT code, once with HSE06 and twice with dielectric-dependent PBE0, 6 runs (135 atoms): 125 to 267 s each on 16 vCPUs (AMD EPYC).", "melt and quench of the film with PET-MAD, 16 runs (163 atoms): 945 to 3,179 s each on 4 vCPUs (AMD EPYC, Intel Xeon).", "relaxation of the sheet on the film with PET-MAD and D3, 16 runs (199 atoms): 283 to 2,265 s each on 4 vCPUs (AMD EPYC, Intel Xeon).", "r²SCAN+rVV10 relaxation of the stack in our DFT code, 16 runs (199 atoms): 60 to 195 s each on 16 vCPUs (AMD EPYC, Intel Xeon)."]}